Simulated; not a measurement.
{"formula": "TlZr2TaO8", "space_group": "Cmmm", "property": "relaxed structure and formation energy", "method": {"name": "r²SCAN", "program": "dft", "known_error": "On oxides and halides in our tests, it missed measured formation enthalpies by 0.07 eV per atom and volumes by 1% on average. Its competing phases and elements may have used any of our builds. Put on one zero, their energies agreed within 0.13 meV per atom in nine of ten, but about one magnetic run in fifty ended in another state."}, "notes": ["A learned potential took the relaxation's first steps, and DFT finished it. No distortion of lower symmetry was looked for, except any that an order of spins or orbitals brings, so the crystal may be unstable against one.", "The values with spin–orbit coupling rest on a further run, with no atom moved. All the others leave it out.", "The hull is built from a list of measured and predicted phases of these elements, in the same method. Most of those were relaxed by a learned potential and then loosely by DFT, which in a few left the potential's cell as it was.", "In our tests the cohesive energies of 22 transition metals missed by 0.4 eV per atom on average, and a compound carries its elements' errors in proportion.", "Without spin–orbit coupling, which lowers free atoms of Tl, Pb, Bi and Po, the cohesive energy is too high.", "A label such as O1 counts that element's sites, in the structure's order.", "The formation energy is relative to hcp Tl, ω-Zr (lower in r²SCAN than its usual form), bcc Ta and O₂ molecules.", "Our list of phases has no other structure of this formula, so none was compared.", "The gap in r²SCAN is typically 20 to 30% too narrow, by our tests."], "values": {"formation_energy_eV_per_atom": -2.89, "energy_above_hull_meV_per_atom": 59, "cohesive_energy_eV_per_atom": 6.57, "band_gap_eV": 2.19, "gap_is_direct": true, "least_direct_gap_eV": 2.19, "density_g_per_cm3": 7.46, "volume_Å3_per_atom": 12.91, "magnetic_order": "none", "formation_energy_with_spin_orbit_eV_per_atom": -2.88, "band_gap_with_spin_orbit_eV": 2.21, "least_direct_gap_with_spin_orbit_eV": 2.21, "dimensions_of_bonding": 3, "is_polar": false, "nearest_neighbours_Å": {"Ta–O": 1.98, "Zr–O": 2.09, "Tl–O": 2.14}, "neighbours": {"Tl": "6 O (2 at 2.14 and 4 at 2.31 Å) [TlO₆ octahedron, angles 72 to 108°]", "Zr": "6 O (2 at 2.09, 2 at 2.10 and 2 at 2.14 Å) [ZrO₆ octahedron, angles 74 to 103°]", "Ta": "6 O (4 at 1.98 and 2 at 2.02 Å) [TaO₆ octahedron, angles 87 to 93°]", "O1": "2 Zr at 2.10 Å and 1 Tl at 2.14 Å", "O2": "1 Ta at 2.02 Å and 2 Zr at 2.14 Å", "O3": "1 Ta at 1.98 Å, 1 Zr at 2.09 Å and 1 Tl at 2.31 Å"}, "shortest_distances_of_other_pairs_Å": {"Zr–Zr": 3.27, "Tl–Ta": 3.31, "Zr–Ta": 3.78, "Tl–Zr": 3.79}, "lowest_mixture_of_other_formulas": [{"formula": "ZrO2", "space_group": "P2_1/c", "share_of_atoms": 0.5, "formation_energy_eV_per_atom": -3.742, "structure_is_from": "the Materials Project"}, {"formula": "TlTaO4", "space_group": "P2/c", "share_of_atoms": 0.5, "formation_energy_eV_per_atom": -2.156, "structure_is_by_analogy": true}], "energy_above_that_mixture_meV_per_atom": 59}, "structure": {"cell": {"a": 6.806, "b": 6.888, "c": 6.612}, "sites": [["Tl", "2a", 0, 0, 0], ["Zr", "4l", 0, 0.5, 0.2528], ["Ta", "2d", 0, 0, 0.5], ["O", "4g", 0.3142, 0, 0], ["O", "4h", 0.2965, 0, 0.5], ["O", "8n", 0, 0.1981, 0.2823]], "relaxed_in": "r²SCAN", "before_relaxation": {"source": "a calculated one from the Alexandria database", "space_group": "Cmmm", "cell": {"a": 6.898, "b": 6.98, "c": 6.668}, "sites": [["Tl", "2a", 0, 0, 0], ["Zr", "4l", 0, 0.5, 0.2532], ["Ta", "2d", 0, 0, 0.5], ["O", "4g", 0.3147, 0, 0], ["O", "4h", 0.2959, 0, 0.5], ["O", "8n", 0, 0.198, 0.2833]]}}, "notes_on_the_results": {"notes": ["Through its 6 O, Tl shares edges with 2 Ta, and corners with 8 Zr. Through its 6 O, Zr shares edges with 2 Zr, and corners with 4 Tl and 4 Ta. Through its 6 O, Ta shares edges with 2 Tl, and corners with 8 Zr.", "No moments survive from a start with parallel spins.", "The band gap is direct, at Γ."]}, "run_times": {"relaxation_and_ground_state": ["The learned potential PET-MAD, first guess at the structure, which DFT may not use (12 atoms): 11 s on 4 vCPUs (Intel Xeon).", "r²SCAN single point, 3 runs (12 atoms): from 5 s (36 k-points) to 11 s (256 k-points) on 4 vCPUs (Intel Xeon), summing to 26 s.", "r²SCAN relaxation (12 atoms, 72 k-points, 5 steps): 9 s on 4 vCPUs (Intel Xeon).", "r²SCAN single point with band energies, 2 runs (12 atoms, 72 k-points): 6 s (bands at 14 k-points) and 13 s (bands at 91 k-points) on 4 vCPUs (Intel Xeon).", "r²SCAN+SOC single point with band energies (12 atoms, 36 k-points, bands at 11 k-points): 13 s on 4 vCPUs (Intel Xeon).", "Together these used 5.2 vCPU-minutes."]}}